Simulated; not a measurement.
{"formula": "NaSc(HPO4)2", "space_group": "Cc", "property": "elastic stiffness", "method": {"name": "r²SCAN, from the stresses under small strains with the atoms relaxed, at 0 K", "program": "dft", "known_error": "In our tests of r²SCAN on semiconductors and insulators without moments, the bulk modulus was typically 6% from the measured one (167 crystals), and the shear modulus 4%, mostly too high (57)."}, "notes": ["The remaining notes are on the crystal's structure and ground state.", "The gap in r²SCAN is typically 20 to 30% too narrow, by our tests."], "caution": "Some of these results are doubtful; see the notes after them.", "structure": {"cell": {"a": 10.41, "b": 16.367, "c": 9.067, "beta": 122.83}, "sites": [["Na", "4a", 0, 0.1726, 0], ["Na", "4a", 0.0625, 0.311, 0.5822], ["Sc", "4a", 0.4321, 0.1118, 0.3296], ["Sc", "4a", 0.4593, 0.3645, 0.8644], ["H", "4a", 0.2472, 0.0615, 0.9674], ["H", "4a", 0.2437, 0.384, 0.1572], ["H", "4a", 0.3259, 0.4915, 0.4528], ["H", "4a", 0.3732, 0.0783, 0.7653], ["P", "4a", 0.1182, 0.0018, 0.7166], ["P", "4a", 0.139, 0.4838, 0.6911], ["P", "4a", 0.2646, 0.2749, 0.0404], ["P", "4a", 0.3352, 0.1904, 0.6165], ["O", "4a", 0.0022, 0.0411, 0.5411], ["O", "4a", 0.0504, 0.0766, 0.2363], ["O", "4a", 0.0979, 0.4543, 0.0461], ["O", "4a", 0.0972, 0.2939, 0.9], ["O", "4a", 0.1462, 0.0663, 0.8612], ["O", "4a", 0.1656, 0.1915, 0.5489], ["O", "4a", 0.2292, 0.4646, 0.3658], ["O", "4a", 0.2449, 0.4163, 0.702], ["O", "4a", 0.2724, 0.0144, 0.2377], ["O", "4a", 0.2815, 0.1898, 0.1179], ["O", "4a", 0.3154, 0.6626, 0.6978], ["O", "4a", 0.3676, 0.2859, 0.9711], ["O", "4a", 0.362, 0.1594, 0.478], ["O", "4a", 0.4089, 0.2739, 0.68], ["O", "4a", 0.4204, 0.1328, 0.7847], ["O", "4a", 0.4959, 0.0559, 0.1678]], "relaxed_in": "r²SCAN", "starting_structure": "a measured one from the Crystallography Open Database"}, "values": {"bulk_modulus_GPa": null, "shear_modulus_GPa": null, "young_modulus_GPa": null, "poisson_ratio": null, "elastically_stable": null, "elastic_constants_GPa": null, "density_g_per_cm3": 2.66}, "ground_state": {"method": "r²SCAN", "program": "dft", "energy_above_hull_meV_per_atom": 0, "magnetic_order": "none"}, "notes_on_the_results": {"notes": ["A strain of about 1% moves atoms by up to 0.75 Å, too far for the stresses to be taken as linear in it, so there are no reliable elastic constants. The crystal is very soft along that motion, or unstable. Atoms of the site H1, counting that element's sites in the structure's order, move furthest, one of them roughly along [111], under the strain ε₂ = −1%, ε₄ = +1.5% (x along a and y in the plane of a and b).", "A linear fit to the stresses all the same gives, in GPa, C₁₁ = 87.6, C₁₂ = 27.6, C₁₃ = 30.1, C₂₂ = 80.8, C₂₃ = 53.1, C₃₃ = 93.5, C₄₄ = 35.5, C₅₅ = 32.4, C₆₆ = 18.5, C₁₅ = 4.5, C₂₅ = −0.5, C₃₅ = 2.3, C₄₆ = 14.7 (atoms relaxed under strains of about 1%, x along a and y in the plane of a and b). Hill's mean of those gives a bulk modulus of 53.2 GPa and a shear modulus of 23.9 GPa. These numbers may be far off, and don't count as results."]}, "run_times": {"this_property": ["r²SCAN relaxation in a fixed cell for the elastic constants, 8 runs (56 atoms, 36 k-points): from 57 s (7 steps) to 3.1 min (13 steps) on 16 vCPUs, summing to 18 min."]}}